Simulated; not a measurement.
{"formula": "Ag2MgGeO4", "space_group": "I-4", "property": "point defect", "of": {"defect": "Co on Mg's site"}, "method": {"name": "DD-RSH-CAM supercell at one k-point, with the atoms held where r²SCAN left them after a search in PBEsol, and corrected for its size", "program": "VASP 6.6.1, with our DFT code for the band gap and the permittivities, and pydefect 0.10.1 for the correction", "known_error": "Only four levels of V to Ni in semiconductors were checked, which were 0.5 eV from measured ones on average and up to 1.2."}, "notes": ["Charges from +3 to −1 were calculated, in a supercell of 64 atoms whose images lie 10.1 Å apart. There, at one mean-value k-point, away from Γ, VASP relaxed 27 defect structures with PBEsol, and then, with r²SCAN, the best at each charge that the defect held. A relaxation stops, often at its first step in the second functional, once it is predicted to gain under 4 meV more in the first or 8 meV in the second, and that gain is counted. One that runs out of steps may have up to 50 meV left. The size correction (after Kumagai and Oba) uses a static permittivity of 8.4 to 12.4 by axis.", "VASP then ran DD-RSH-CAM on six of the defect's structures and on the perfect cell, with the atoms held. Those are the states that were stable in r²SCAN or might become so, with any other spin that lay lowest in PBEsol but that neither of the two could hold, and the hybrid hasn't tested any other charge. The valence-band top is the perfect cell's highest level, moved by r²SCAN's step from its k-point to the true top, and the gap of 3.4 eV is DD-RSH-CAM's by our DFT code. DD-RSH-CAM's share of exact exchange falls from 100% at short range to 24% at long range, which is the inverse of the crystal's electronic permittivity, and is half way between at 0.3 Å.", "The remaining notes are on the crystal's structure and ground state.", "r²SCAN puts Cu's and Ag's filled d levels too high, so such a compound's gap is typically 0.8 to 1.5 eV too narrow, and can close."], "caution": "Some of these results are doubtful; see the notes after them.", "values": {"stable_charges": null, "transition_levels": null}, "structure": {"cell": {"a": 5.054, "c": 8.599}, "sites": [["Ag", "2a", 0, 0, 0], ["Ag", "2c", 0, 0.5, 0.25], ["Mg", "2b", 0, 0, 0.5], ["Ge", "2d", 0, 0.5, 0.75], ["O", "8g", 0.1624, 0.2665, 0.6324]], "relaxed_in": "r²SCAN", "starting_structure": "a calculated one from the Alexandria database"}, "ground_state": {"method": "r²SCAN", "program": "our DFT code", "energy_above_hull_meV_per_atom": 42, "magnetic_order": "none"}, "notes_on_the_results": {"notes": ["Its levels in DD-RSH-CAM aren't settled, since at a charge of +2 a carrier has a wide orbital, which in so small a cell gains up to 0.5 eV too much by exchange with itself.", "Counting from the valence-band top, the study from r²SCAN's energies, in HSE06's gap of 2.0 eV, has (+1/0) at 1.40 eV. That puts (+1/0) 0.58 eV below HSE06's conduction-band bottom.", "These further numbers aren't settled. Another state at a charge of +3 isn't counted, since a carrier is held only weakly or loosely, and a distortion that wasn't calculated might trap it. If it is counted, then by DD-RSH-CAM's own states, at +3, +2, +1, 0 and −1, (+3/+2) lies 0.12 eV above the valence-band top, (+2/+1) lies 0.41 eV above the valence-band top and (+1/0) lies 1.63 eV above the valence-band top. The energy of so spread a hole depends on the cell. At its one k-point, the perfect crystal's highest filled level lies 0.02 eV below the valence-band top, and the hole gains up to 0.45 eV by exchange with itself."]}, "run_times": {"this_property": ["Our DFT code, r²SCAN DFPT permittivity and Born charges with their ground state (8 atoms, 6×6×6 k-mesh, further k-points of its own for the field's response): 2.4 min on 4 vCPUs (Intel Xeon 6975P-C).", "Our DFT code, RPA@r²SCAN dielectric matrix at one q-point with its ground state (8 atoms, 9 k-points, 986 empty bands, 150 eV screening cutoff): 15 s on 16 vCPUs (AMD EPYC).", "Our DFT code, DD-RSH-CAM single point (8 atoms, 128 k-points): 31 s on 16 vCPUs (Intel Xeon).", "Our DFT code, DD-RSH-CAM's screened stand-in single point with band energies (8 atoms, 128 k-points, bands at 1 k-point): 42 s on 16 vCPUs (AMD EPYC).", "Our DFT code, r²SCAN single point (8 atoms, 75 k-points): 3 s on 4 vCPUs (AMD EPYC 9R05).", "Our DFT code, HSE06 single point with band energies (8 atoms, 128 k-points, bands at 1 k-point): 35 s on 16 vCPUs (Intel Xeon).", "Our DFT code, r²SCAN single point with band energies (8 atoms, 6×6×6 k-mesh, bands at 4 k-points): 6 s on 4 vCPUs (Intel Xeon 6975P-C).", "Our DFT code, r²SCAN DFPT Γ-point phonons, permittivity and Born charges with their ground state (8 atoms, 6×6×6 k-mesh, further k-points of its own for the field's response): 1.9 min on 4 vCPUs (AMD EPYC 9R45).", "pydefect, finite-size charge corrections, 33 runs: 2 to 4 s each on 4 vCPUs, summing to 78 s.", "Its runs, timed or not, include those on the perfect crystal, and the semilocal search for the defect's structures."]}}